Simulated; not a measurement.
{"material": "amorphous Si₃N₄", "defect": "holes trapped by the film itself, singly and as a closed-shell pair", "method": "These results are calculated by density functional theory, in the hybrid HSE06 unless a key names another functional. The film is modelled by 6 periodic cells, with no surface, which were chosen from 32 for a low energy, a wide gap and few dangling bonds. First learned NEP potentials quenched them from the melt at about 20 K/ps and a chosen density, with springs against gas molecules, and the learned PET-MAD-S 1.6 annealed those. r²SCAN then aged each by keeping whichever of over 100 local disturbances lowered it, and r²SCAN+rVV10 relaxed it to zero stress. Plain r²SCAN then relaxed its atoms once more. Each site is one cell, with the deepest trap that was found in it at each charge. A pair can lie elsewhere than a single carrier, or switch several bonds, so U needn't be one trap's. Our plane-wave PAW DFT code relaxed each charge at fixed volume and spin, first in r²SCAN (500 eV) from distorted starts and from the neighbouring charges' structures, and then in HSE06 (450 eV) from the best of those, at Γ. Spin–orbit coupling and zero-point motion are left out. Charged cells have Kumagai and Oba's correction, and vertical levels that of Gake et al., both in our own code, with the film's dielectric constants from perturbation theory in r²SCAN, at Γ in one to three of its cells.", "known_error": "In our tests, mostly on vacancies, H and main-group guests in oxides and nitrides, a site's thermodynamic level in HSE06 moved by 0.05 eV in VASP at the same structures (root mean square), by 0.2 in a cell four times as large, and by 0.2 with 60% more starts, which moved a mean of six sites by 0.1. Most hardly moved, and a few by 1 eV or more. Those starts moved HSE06's vertical levels by 0.4 eV, and formation energies in both HSE06 and r²SCAN by 0.2, apart from two sites in Si₃N₄. Where we compared them, HSE06's gaps of such cells lay from about 1.5 eV under measured ones (SiO₂ and AlN) to about 1 over (Nb₂O₅), so whether a level near an edge is in a real film's gap isn't settled.", "check_against_measurements": "We found no measured level of an identified defect in an amorphous nitride. In HSE06, eleven vertical levels in amorphous oxides were 0.9 eV from measured absorption, photoemission and detrapping energies (root mean square), which misses our bar of 0.6, though an absorption also has the attraction that these leave out. The error in a change was 1.2 eV, against 2.1 for predicting none. HSE06's thermodynamic levels in two silicate glasses failed against redox potentials in melts: under 80% of pairs were in order, and changes were worse than predicting none. A melt compensates each charge and these cells don't, and the errors follow the defect's charge, by about 1 eV for each unit.", "definitions": "A level is the Fermi level at which two relaxed charges are equal in energy, whatever barrier lies between them. A vertical level keeps the atoms of its first charge, and has no attraction between electron and hole. Each method's edges are its own highest filled and lowest empty levels of the same cell with nothing added. They can be tail states, and they and the film's own traps can lie on the miscoordinated atoms that a fast quench leaves. U is the level at which a charge gains an electron less that at which it loses one. A carrier counts as spread if under about half of it lies in a sphere of 15 atoms' volume. So small a cell can't hold a shallow, hydrogen-like state. A state with no unpaired electron is spin-restricted. Each method has its own state of each charge, which is the lowest that it found, except that one with a spread carrier has to be 0.7 eV lower to count. Charges that weren't tried can be lower, as the film itself can trap further carriers. A bond is any contact within 0.45 Å of the covalent radii's sum that no third atom bridges at over 80°. An atom's spin or share is that in its Voronoi cell.", "charges_tried": ["+2", "+1", "0"], "site": "4 of 6", "the_host_cells_atoms_by_number_of_bonds_in_r2scan": {"N": {"2": 3, "3": 56, "4": 5}, "Si": {"4": 46, "5": 2}}, "structure_before_relaxing_made_from_the_r2scan_host": {"lattice_angstrom": [[10.895, -0.11, -0.23], [-0.111, 10.593, 0.037], [-0.231, 0.037, 10.568]], "positions_angstrom": {"N1": [8.18, 4.23, 0.93], "N2": [6.52, 0.1, 9.46], "N3": [7.82, 9.2, 4.79], "N4": [3.16, 2.53, 0.58], "N5": [0.16, 4.86, 8.09], "N6": [5.73, 0.32, 6.84], "N7": [5.23, 3.56, 2.25], "N8": [5.9, 0.13, 4.06], "N9": [1.57, 10.33, 7.78], "N10": [7.11, 6.58, 0.59], "N11": [5.29, 4.15, 7.15], "N12": [2.09, 9.65, 10.44], "N13": [7.27, 9.54, 2.02], "N14": [4.32, 7.58, 6.56], "N15": [3.23, 3.65, 5.17], "N16": [2.48, 4.24, 2.72], "N17": [7.47, 2.34, 8.16], "N18": [1.25, 0.19, 2.22], "N19": [9.86, 2.35, 6.88], "N20": [9.54, 6.27, 9.98], "N21": [8.59, 1.46, 0.4], "N22": [4.88, 6.47, 9.06], "N23": [1.02, 7.09, 6.51], "N24": [9.58, 3.28, 4.01], "N25": [4.81, 5.26, 4.49], "N26": [6.9, 1.74, 2.34], "N27": [1.92, 1.7, 6.45], "N28": [6.91, 8.38, 7.76], "N29": [8.71, 10.39, 7.96], "N30": [4.51, 9.2, 8.72], "N31": [4.66, 8.19, 0.63], "N32": [4.71, 6.1, 1.79], "N33": [8.92, 7.16, 2.11], "N34": [7.29, 5.13, 8.63], "N35": [2.18, 9.92, 4.8], "N36": [9.76, 3.53, 9.56], "N37": [10.87, 2.75, 1.55], "N38": [7.17, 5.26, 3.31], "N39": [8.37, 8.78, 10.25], "N40": [5.85, 2.62, 10.38], "N41": [7.79, 4.11, 5.99], "N42": [1.22, 1.8, 4.05], "N43": [1.27, 2.48, 8.97], "N44": [5.33, 8.03, 3.6], "N45": [9.33, 7.93, 6.5], "N46": [3.6, 4.05, 9.38], "N47": [-0.28, 8.82, 8.97], "N48": [2.66, 8.55, 2.48], "N49": [1.31, 4.8, 0.21], "N50": [10.42, 10.21, 5.78], "N51": [2.99, 6.85, 4.39], "N52": [9.47, 0.51, 3.03], "N53": [5.72, 2.46, 4.88], "N54": [2.82, 5.52, 7.28], "N55": [0.02, 5.5, 2.73], "N56": [2.38, 7.81, 8.79], "N57": [3.78, 1.49, 3.0], "N58": [8.13, 1.24, 5.53], "N59": [3.88, 1.31, 8.79], "N60": [9.49, 5.95, 4.81], "N61": [0.95, 4.51, 5.32], "N62": [0.29, 7.95, 4.06], "N63": [0.25, 8.2, 1.18], "N64": [6.75, 6.78, 5.57], "Si65": [7.53, 9.54, 8.91], "Si66": [2.08, 3.61, 10.06], "Si67": [6.29, 0.96, 5.51], "Si68": [5.5, 5.11, 2.94], "Si69": [5.27, 7.87, 7.98], "Si70": [10.62, 7.15, 2.35], "Si71": [8.03, 5.71, 1.96], "Si72": [4.94, 7.01, 5.02], "Si73": [5.34, 6.65, 0.23], "Si74": [1.35, 0.1, 6.06], "Si75": [7.65, 8.09, 6.18], "Si76": [7.79, 5.53, 4.99], "Si77": [4.2, 5.05, 8.19], "Si78": [5.13, 0.16, 8.33], "Si79": [10.46, 7.28, 5.35], "Si80": [6.63, 3.06, 1.33], "Si81": [-0.21, 3.17, 8.38], "Si82": [4.85, 3.74, 5.55], "Si83": [8.1, 0.59, 1.91], "Si84": [1.75, 2.88, 5.28], "Si85": [2.38, 0.58, 3.5], "Si86": [2.02, 8.28, 4.08], "Si87": [7.11, 1.65, 9.69], "Si88": [3.44, 8.7, 9.91], "Si89": [10.62, 5.05, 9.49], "Si90": [6.99, 3.97, 7.55], "Si91": [8.9, 2.9, 5.45], "Si92": [9.89, 9.35, 7.28], "Si93": [9.53, 2.9, 0.5], "Si94": [7.93, 5.56, 10.0], "Si95": [7.91, 8.21, 1.15], "Si96": [9.12, -0.08, 4.68], "Si97": [0.98, 4.37, 1.87], "Si98": [1.35, 9.15, 8.96], "Si99": [4.19, 7.75, 2.26], "Si100": [2.68, 7.22, 7.19], "Si101": [3.54, 2.98, 2.14], "Si102": [11.0, 1.32, 2.58], "Si103": [2.93, 5.1, 4.26], "Si104": [5.48, 1.63, 3.37], "Si105": [6.51, 9.3, 3.63], "Si106": [1.56, 9.36, 1.39], "Si107": [1.18, 5.39, 6.84], "Si108": [2.27, 1.35, 8.1], "Si109": [10.42, 4.69, 4.07], "Si110": [8.53, 1.32, 7.27], "Si111": [9.9, 7.98, 10.1], "Si112": [4.21, 2.55, 9.93]}}, "gap_in_hse06_ev": 4.14, "gap_in_r2scan_ev": 3.26, "levels": [{"charges": "+2/+1", "above_valence_edge_in_hse06_ev": 0.01, "below_conduction_edge_in_hse06_ev": 4.13, "above_valence_edge_in_r2scan_ev": -0.89}, {"charges": "+1/0", "above_valence_edge_in_hse06_ev": 0.36, "below_conduction_edge_in_hse06_ev": 3.77, "above_valence_edge_in_r2scan_ev": -0.16}, {"charges": "+2/0", "above_valence_edge_in_hse06_ev": 0.19, "below_conduction_edge_in_hse06_ev": 3.95, "above_valence_edge_in_r2scan_ev": -0.52}], "vertical_levels": [{"from_charge": "+2", "to_charge": "+1", "above_valence_edge_in_hse06_ev": 3.43, "below_conduction_edge_in_hse06_ev": 0.71}, {"from_charge": "+1", "to_charge": "0", "above_valence_edge_in_hse06_ev": 1.29, "below_conduction_edge_in_hse06_ev": 2.85}], "u_by_charge_in_hse06_ev": {"+1": 0.35}, "states_in_hse06": [{"charge": "+2", "unpaired_electrons": 0, "carriers": "bound", "lowest_of_the_charges_tried_at_fermi_levels": "below 0.01 eV", "correction_included_in_hse06_ev": 0.92, "new_bonds_between_anions": ["N6–N17 at 1.53 Å"], "trapped_pairs": [{"what": "two holes, in a new bond", "mainly_on": [{"atom": "N6", "bonds": "N at 1.53, Si at 1.73, Si at 1.78 Å"}, {"atom": "N17", "bonds": "N at 1.53, Si at 1.81, Si at 1.92, Si at 2.03 Å"}]}], "other_minima": [{"uncorrected_energy_over_this_in_hse06_ev": 0.31, "unpaired_electrons": 0}], "unpaired_electrons_tried_in_either_method": [0], "starts": {"HSE06": 2, "r²SCAN": 15}, "largest_force_ev_per_angstrom": 0.031, "relaxed_positions_of_atoms_that_moved_over_0.15_angstrom": {"N6": [6.2, 1.05, 7.25], "N8": [5.88, 0.12, 4.3], "N17": [7.17, 2.02, 7.93], "N30": [4.49, 9.3, 8.56], "N34": [7.25, 4.83, 8.77], "Si67": [6.43, 1.13, 5.55], "Si78": [5.18, 0.26, 8.47], "Si110": [8.64, 1.22, 7.23]}}, {"charge": "+1", "unpaired_electrons": 1, "carriers": "bound", "lowest_of_the_charges_tried_at_fermi_levels": "above 0.01 eV and below 0.36 eV", "correction_included_in_hse06_ev": 0.23, "atoms_with_most_spin": [{"atom": "N6", "spin": 0.75, "bonds": "Si at 1.65, Si at 1.69 Å"}, {"atom": "N17", "spin": 0.12, "bonds": "Si at 1.73, Si at 1.74, Si at 1.83 Å"}], "other_minima": [{"uncorrected_energy_over_this_in_hse06_ev": 0.25, "unpaired_electrons": 1}, {"uncorrected_energy_over_this_in_hse06_ev": 0.32, "unpaired_electrons": 1}], "unpaired_electrons_tried_in_either_method": [1], "starts": {"HSE06": 7, "r²SCAN": 9}, "largest_force_ev_per_angstrom": 0.006, "relaxed_positions_of_atoms_that_moved_over_0.15_angstrom": {"N6": [5.85, 0.42, 6.92]}}, {"charge": "0", "unpaired_electrons": 0, "lowest_of_the_charges_tried_at_fermi_levels": "above 0.36 eV", "unpaired_electrons_tried_in_either_method": [0], "starts": {"HSE06": 1, "r²SCAN": 3}, "largest_force_ev_per_angstrom": 0.011}]}